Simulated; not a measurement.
{"formula": "Sr4Al6O12S", "space_group": "I-43m", "property": "Seebeck coefficient against doping and temperature", "of": {"carriers": "holes"}, "method": {"name": "Boltzmann equation at a constant relaxation time, on r²SCAN's bands with spin–orbit coupling", "program": "The DFT code and BoltzTraP2 26.3.1"}, "notes": ["BoltzTraP2 interpolated the bands from 26 k-points that symmetry leaves distinct, and misses further points near the edges by about 1 meV.", "Each mass is that of one parabolic band with as many holes and the same conductivity or Seebeck coefficient.", "While one sign of carrier conducts, the coefficient depends on how the relaxation time changes with energy, and not on its length. The second set of values has scattering in proportion to the density of states, which in doped crystals missed measurements by more, nearly always falling short, and sometimes had the wrong sign.", "Doping only moves the Fermi level in the static crystal's bands, which is crude at 10²¹ per cm³. Phonon drag and polarons are left out, and whether the crystal can be so doped or so heated isn't calculated.", "The remaining notes are on the crystal's structure and ground state.", "The gap in r²SCAN is typically 20 to 30% too narrow, by our tests."], "caution": "Some of these results are doubtful; see the notes after them.", "values": {"net_doping_per_cm3": [1e+18, 1e+19, 1e+20, 1e+21], "seebeck_coefficient_microvolt_per_K": {"300 K": [804, 606, 407, 203], "600 K": [818, 620, 421, 218], "900 K": [823, 624, 426, 222]}, "seebeck_coefficient_with_scattering_by_density_of_states_microvolt_per_K": {"300 K": [824, 626, 427, 226], "600 K": [836, 637, 438, 236], "900 K": [839, 640, 442, 239]}, "conductivity_over_relaxation_time_1e18_per_ohm_m_s": {"300 K": [0.0002, 0.002, 0.02, 0.18], "600 K": [0.0001, 0.001, 0.01, 0.093], "900 K": [6.7e-05, 0.00067, 0.0066, 0.062]}, "fermi_level_below_the_valence_band_top_eV": {"300 K": [-0.22, -0.16, -0.1, -0.04], "600 K": [-0.47, -0.35, -0.23, -0.1], "900 K": [-0.71, -0.53, -0.35, -0.17]}, "conductivity_mass_in_electron_masses": {"300 K": [140, 140, 140, 160], "600 K": [280, 280, 280, 300], "900 K": [420, 420, 420, 460]}, "seebeck_mass_in_electron_masses": {"300 K": [11, 11, 11, 9.9], "600 K": [6.2, 6.2, 6.1, 5.6], "900 K": [4.3, 4.3, 4.2, 3.9]}, "highest_power_factor_over_relaxation_time_1e10_W_per_m_K2_s": {"300 K": 0.75, "600 K": 0.44, "900 K": 0.31}, "doping_at_that_power_factor_per_cm3": {"300 K": 1e+21, "600 K": 1e+21, "900 K": 1e+21}, "seebeck_coefficient_at_that_power_factor_microvolt_per_K": {"300 K": 203, "600 K": 218, "900 K": 222}, "gap_of_these_bands_eV": 3.76}, "structure": {"cell": {"a": 9.273}, "sites": [["Sr", "8c", 0.1848, 0.1848, 0.1848], ["Al", "12d", 0.25, 0.5, 0], ["O", "24g", 0.1521, 0.1521, 0.4474], ["S", "2a", 0, 0, 0]], "relaxed_in": "r²SCAN", "starting_structure": "a calculated one from the Materials Project"}, "ground_state": {"method": "r²SCAN", "program": "dft", "energy_above_hull_meV_per_atom": 9, "magnetic_order": "none"}, "notes_on_the_results": {"notes": ["The holes are so heavy that they may hop rather than move in bands, which the calculation assumes.", "The bands have a gap of 3.76 eV, against a gap of 3.77 eV without spin–orbit coupling.", "Within 0.3 eV of their top, the valence bands have maxima at Γ (one valley, shared by 2 bands) and at Γ (one valley, 0.05 eV lower).", "The highest power factor is sought among the dopings of 10¹⁷ to 10²¹ per cm³ that give the coefficient the carriers' own sign, and leave the Fermi level within 0.5 eV of the gap. At 300, 600 and 900 K it is still rising at one of those limits."], "on_the_method": {"known_error": "In our only tests with gaps over 1 eV in r²SCAN, on three oxides and TiCoSb, whose gaps reach 2.2 eV, it fell short of all 14 measured coefficients, typically by a third."}}, "run_times": {"this_property": ["r²SCAN+SOC single point with band energies, 3 runs (23 atoms, 3×3×3 k-mesh): from 20 s (bands at 8 k-points) to 37 s (bands at 32 k-points) on 16 vCPUs (AMD EPYC), summing to 79 s.", "BoltzTraP2, band interpolation and Boltzmann transport (23 atoms, 16 bands, 26 irreducible k-points): 5 s on 4 vCPUs (AMD EPYC).", "BoltzTraP2, band interpolation and search for valleys (23 atoms, 16 bands, 26 irreducible k-points): 3 s on 4 vCPUs (AMD EPYC).", "Together these used 22 vCPU-minutes."]}}